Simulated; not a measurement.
{"formula": "ScZr2", "space_group": "Cmcm", "property": "orbital make-up of the electronic states", "method": {"name": "r²SCAN, with Löwdin's projections of the states", "program": "our DFT code", "known_error": "In our tests on 61 crystals, our DFT code and VASP agreed within 0.05 eV on a centre and 1 point on a share nine times in ten, but another choice of orbitals often changes a share by 10 to 60% of itself, and typically moves a centre by 0.1 eV, or by 0.3 for an early metal's d and 0.7 for a metal's p."}, "notes": ["Our DFT code projects the states on free atoms' orbitals, made orthogonal by Löwdin's method, and our own script averages over energy, so counts and shares are approximate.", "A shell's centre is the mean energy of the middle 80% of its filled states, over all its element's atoms, and its marks are the means around their 10% and 90% points. Its count includes its share of the bonds, so a formally empty shell has one too.", "Energies are from the Fermi level, and states are counted down to −17 eV. A shell may have gaps between its marks, so its centre is a mean and needn't be a level. Weight in a distant band can pull a mark far out, and the centre too.", "Densities of states are of both spins, and are converged to about 5%, except beside narrow peaks and in dips. Those at the Fermi level are averaged over about 0.1 eV, so beside a steep edge they take in its tail.", "The rest of the states lies in shells that aren't named, such as most elements' outer s, or in no orbital, as between the atoms. Most metals' empty p shells aren't projected on, so their neighbours' counts and shares take in part of that weight.", "The d shell of Sc is wide enough to take in part of the neighbours' states, so its weight in the filled states and at the Fermi level can be too high."], "caution": "The crystal's structure or ground state is in some doubt; see the notes after the results.", "structure": {"cell": {"a": 3.271, "b": 16.955, "c": 5.127}, "sites": [["Sc", "4c", 0, 0.1116, 0.25], ["Zr", "4c", 0, 0.4439, 0.25], ["Zr", "4c", 0, 0.7785, 0.25]], "relaxed_in": "r²SCAN", "starting_structure": "a calculated one from the Open Quantum Materials Database"}, "values": {"filled_shells": {"Sc 3d": {"electrons_per_atom": 1.8, "centre_eV": -1.1, "lower_mark_eV": -2.3, "upper_mark_eV": -0.2}, "Zr 4d": {"electrons_per_atom": 3.1, "centre_eV": -1.21, "lower_mark_eV": -2.4, "upper_mark_eV": -0.3}}, "states_at_the_fermi_level_per_eV_per_atom": 1.0, "mean_states_per_eV_per_atom_in_ranges_from_the_fermi_level": {"−1.5 to 0 eV": 1.28, "−0.3 to 0 eV": 1.14, "0 to 0.3 eV": 0.78, "0 to 1.5 eV": 1.37}, "shares_at_the_fermi_level_percent": {"Zr 4d": 58, "Sc 3d": 30, "the rest": 12}, "states_at_the_fermi_level_per_eV_per_atom_of_its_element": {"Sc 3d": 0.9, "Zr 4d": 0.87}}, "ground_state": {"method": "r²SCAN", "program": "our DFT code", "energy_above_hull_meV_per_atom": 17, "magnetic_order": "none"}, "notes_on_the_results": {"notes": ["Within 1.5 eV of the Fermi level the density of states, per eV and atom and averaged over about 0.1 eV, is highest (1.95) at +1.45 eV. Within 1.5 eV of the Fermi level it is lowest (0.71) at +0.25 eV.", "The remaining notes are on the crystal's structure and ground state.", "Another structure of this formula, one from OQMD in space group Cmcm too but with its atoms arranged differently, lies 9 meV per atom below the crystal."]}, "run_times": {"this_property": ["Our DFT code, r²SCAN single point with density of states (6 atoms, 847 k-points, 5,200-point k-mesh for the density of states): 16 s on 16 vCPUs (AMD EPYC)."]}}